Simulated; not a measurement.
{"series": "On fluorinated bixbyite Y₂O₃(111), with 3.1 F per nm², one Y atom takes 3 of an anionic ligand in exchange for the surface's halide", "what_changes": "the ligand", "about": "These values are gathered from the members' own records, and the series may have further members that aren't given here. A pair of members is compared in the methods that have both. The methods disagree on it if two put it in opposite orders, each by more than any stated margin, and it's otherwise too close to tell if one is within that margin. Signs are counted likewise. A percentage is null where the mean size is within the margin. Agreement between methods doesn't show that they're right.", "quantities": [{"quantity": "the energy to take up the last ligand from its acid, in eV", "methods_and_checks": ["A model of a step in thermal atomic layer etching. Materials and reagents are varied systematically, so this pair needn't be a known or workable etch. Each value is the energy of its equation's right side less the left, so a large positive one is a very unfavourable step. What isn't in square brackets is a gas. Each gas is the one written molecule, though some would condense or form dimers, as those of Al and Ga do strongly. Plane-wave PAW DFT, with no zero-point terms. Learned potentials proposed the structures, r²SCAN+rVV10 converged them, and any other method is a single point on those. RPBE has no dispersion term, so can put a state that dispersion binds, as it does a large adsorbed molecule, far too high. This sort missed our check against the temperatures at which chlorosilanes and TiCl₄ begin to etch fluoride powders, which tests only an order. Over 17 cases, the energy of an atom's whole removal from one flat face in r²SCAN+rVV10 put 28 of 38 like pairs (74%) in the measured order, where the mark was 75% and chance gives 50%. Those cases rest on seven slabs, and no other ligand or sort of surface was tested. With two or more ligands on the atom, one search alone can miss a far lower form. "], "members": [{"member": "CH₃", "note": "[Y with 2 CH₃] + CH₄ → [Y with 3 CH₃] + HF. By a learned potential, the surface with 3 CH₃ on its Y atom and 3 F fewer is metastable by about 0.2 eV.", "r²SCAN+rVV10": 3.14, "HSE06-D3(BJ)": 2.94, "rev-vdW-DF2": 3.05, "RPBE": 3.2, "ωB97M-V": 3.05}, {"member": "Cl", "note": "[Y with 2 Cl] + HCl → [Y with 3 Cl] + HF. By a learned potential, the surface with 3 Cl on its Y atom and 3 F fewer is metastable by about 1.0 eV.", "r²SCAN+rVV10": 0.11, "HSE06-D3(BJ)": -0.07, "rev-vdW-DF2": 0.14, "RPBE": 0.29, "ωB97M-V": 0.09}, {"member": "H", "note": "[Y with 2 H] + H₂ → [Y with 3 H] + HF. With 2 H, a form with a ligand on a neighbouring atom may lie lower. With 3 H, a form with a ligand on a neighbouring atom may lie lower.", "r²SCAN+rVV10": 2.48, "HSE06-D3(BJ)": 2.24, "rev-vdW-DF2": 2.37, "RPBE": 2.18, "ωB97M-V": 2.38}, {"member": "HCOO", "note": "[Y with 2 HCOO] + HCOOH → [Y with 3 HCOO] + HF. By a learned potential, the surface with 2 HCOO on its Y atom and 2 F fewer is metastable by about 0.6 eV.", "r²SCAN+rVV10": 0.14, "HSE06-D3(BJ)": 0.08, "rev-vdW-DF2": 0.19, "RPBE": 0.57, "ωB97M-V": 0.11}, {"member": "I", "note": "[Y with 2 I] + HI → [Y with 3 I] + HF. By a learned potential, the surface with 3 I on its Y atom and 3 F fewer is metastable by about 1.7 eV.", "r²SCAN+rVV10": 0.37, "HSE06-D3(BJ)": 0.01, "rev-vdW-DF2": 0.43, "RPBE": 0.66, "ωB97M-V": 0.31}, {"member": "NMe₂", "note": "[Y with 2 NMe₂] + HNMe₂ → [Y with 3 NMe₂] + HF. NMe₂ is dimethylamide. By a learned potential, the surface with 3 NMe₂ on its Y atom and 3 F fewer is metastable by about 1.3 eV.", "r²SCAN+rVV10": 2.33, "HSE06-D3(BJ)": 2.26, "rev-vdW-DF2": 2.32, "RPBE": 3.11, "ωB97M-V": 2.27}, {"member": "OCH₃", "note": "[Y with 2 OCH₃] + CH₃OH → [Y with 3 OCH₃] + HF.", "r²SCAN+rVV10": 0.59, "HSE06-D3(BJ)": 0.49, "rev-vdW-DF2": 0.53, "RPBE": 0.82, "ωB97M-V": 0.53}, {"member": "acac", "note": "No reliable value was found."}, {"member": "hfac", "note": "[Y with 2 hfac] + Hhfac → [Y with 3 hfac] + HF. With 2 hfac, a ligand is mainly bonded to a neighbouring Y atom. hfac is hexafluoroacetylacetonate. By a learned potential, the surface with 3 hfac on its Y atom and 3 F fewer is metastable by about 1.6 eV.", "r²SCAN+rVV10": 0.73, "HSE06-D3(BJ)": 1.07, "rev-vdW-DF2": 1.06, "RPBE": 2.81, "ωB97M-V": 0.75}], "agreement": {"margin": 0.03, "all methods but RPBE": {"on_each_member's_sign": {"agree": 6, "disagree": 1, "too_close_to_tell": 1}, "on_each_pair's_order": {"agree": 25, "disagree": 1, "too_close_to_tell": 2}}, "all methods": {"on_each_member's_sign": {"agree": 6, "disagree": 1, "too_close_to_tell": 1}, "on_each_pair's_order": {"agree": 24, "disagree": 3, "too_close_to_tell": 1}}, "HSE06-D3(BJ) against r²SCAN+rVV10": {"on_each_member's_sign": {"agree": 6, "disagree": 1, "too_close_to_tell": 1}, "on_each_pair's_order": {"agree": 25, "disagree": 1, "too_close_to_tell": 2}, "mean_difference": -0.109, "mean_absolute_difference_as_percent_of_the_mean_size": 15.7, "mean_absolute_difference_in_changes_between_members_as_percent_of_their_mean_size": 16.1}, "rev-vdW-DF2 against r²SCAN+rVV10": {"on_each_member's_sign": {"agree": 8, "disagree": 0}, "on_each_pair's_order": {"agree": 27, "disagree": 0, "too_close_to_tell": 1}, "mean_difference": 0.025, "mean_absolute_difference_as_percent_of_the_mean_size": 7.5, "mean_absolute_difference_in_changes_between_members_as_percent_of_their_mean_size": 10.8}, "ωB97M-V against r²SCAN+rVV10": {"on_each_member's_sign": {"agree": 8, "disagree": 0}, "on_each_pair's_order": {"agree": 27, "disagree": 0, "too_close_to_tell": 1}, "mean_difference": -0.05, "mean_absolute_difference_as_percent_of_the_mean_size": 4.4, "mean_absolute_difference_in_changes_between_members_as_percent_of_their_mean_size": 3.3}, "RPBE against r²SCAN+rVV10": {"on_each_member's_sign": {"agree": 8, "disagree": 0}, "on_each_pair's_order": {"agree": 25, "disagree": 2, "too_close_to_tell": 1}, "mean_difference": 0.469, "mean_absolute_difference_as_percent_of_the_mean_size": 44.0, "mean_absolute_difference_in_changes_between_members_as_percent_of_their_mean_size": 54.1}}}, {"quantity": "the energy for the atom to leave with its ligands, in eV", "methods_and_checks": ["A model of a step in thermal atomic layer etching. Materials and reagents are varied systematically, so this pair needn't be a known or workable etch. Each value is the energy of its equation's right side less the left, so a large positive one is a very unfavourable step. What isn't in square brackets is a gas. Each gas is the one written molecule, though some would condense or form dimers, as those of Al and Ga do strongly. Plane-wave PAW DFT, with no zero-point terms. Learned potentials proposed the structures, r²SCAN+rVV10 converged them, and any other method is a single point on those. RPBE has no dispersion term, so can put a state that dispersion binds, as it does a large adsorbed molecule, far too high. This sort missed our check against the temperatures at which chlorosilanes and TiCl₄ begin to etch fluoride powders, which tests only an order. Over 17 cases, the energy of an atom's whole removal from one flat face in r²SCAN+rVV10 put 28 of 38 like pairs (74%) in the measured order, where the mark was 75% and chance gives 50%. Those cases rest on seven slabs, and no other ligand or sort of surface was tested. With two or more ligands on the atom, one search alone can miss a far lower form. "], "members": [{"member": "CH₃", "note": "[Y with 3 CH₃] → [vacancy] + Y(CH₃)₃. By a learned potential, the surface with 3 CH₃ on its Y atom and 3 F fewer is metastable by about 0.2 eV.", "r²SCAN+rVV10": 7.58, "HSE06-D3(BJ)": 7.54, "rev-vdW-DF2": 6.75, "RPBE": 4.48, "ωB97M-V": 8.01}, {"member": "Cl", "note": "[Y with 3 Cl] → [vacancy] + YCl₃. By a learned potential, the surface with 3 Cl on its Y atom and 3 F fewer is metastable by about 1.0 eV.", "r²SCAN+rVV10": 8.51, "HSE06-D3(BJ)": 8.61, "rev-vdW-DF2": 7.69, "RPBE": 5.39, "ωB97M-V": 8.85}, {"member": "H", "note": "[Y with 3 H] → [vacancy] + YH₃. With 3 H, a form with a ligand on a neighbouring atom may lie lower.", "r²SCAN+rVV10": 8.6, "HSE06-D3(BJ)": 8.55, "rev-vdW-DF2": 7.95, "RPBE": 6.41, "ωB97M-V": 8.81}, {"member": "HCOO", "note": "[Y with 3 HCOO] → [vacancy] + Y(HCOO)₃. By a learned potential, the surface with 3 HCOO on its Y atom and 3 F fewer is metastable by about 0.6 eV.", "r²SCAN+rVV10": 7.47, "HSE06-D3(BJ)": 7.37, "rev-vdW-DF2": 6.62, "RPBE": 4.08, "ωB97M-V": 7.78}, {"member": "I", "note": "[Y with 3 I] → [vacancy] + YI₃. By a learned potential, the surface with 3 I on its Y atom and 3 F fewer is metastable by about 1.7 eV.", "r²SCAN+rVV10": 8.1, "HSE06-D3(BJ)": 8.58, "rev-vdW-DF2": 7.25, "RPBE": 4.71, "ωB97M-V": 8.56}, {"member": "NMe₂", "note": "[Y with 3 NMe₂] → [vacancy] + Y(NMe₂)₃. By a learned potential, the surface with 3 NMe₂ on its Y atom and 3 F fewer is metastable by about 1.3 eV.", "r²SCAN+rVV10": 6.46, "HSE06-D3(BJ)": 6.4, "rev-vdW-DF2": 5.49, "RPBE": 1.94, "ωB97M-V": 6.93}, {"member": "OCH₃", "note": "[Y with 3 OCH₃] → [vacancy] + Y(OCH₃)₃.", "r²SCAN+rVV10": 8.62, "HSE06-D3(BJ)": 8.54, "rev-vdW-DF2": 7.81, "RPBE": 5.35, "ωB97M-V": 9.01}, {"member": "acac", "note": "[Y with 3 acac] → [vacancy] + Y(acac)₃. With 3 acac, 1 of the surface's own F has gone to a new site, and that state's energy includes this, on which the methods can differ much. By a learned potential, the surface with 3 acac on its Y atom and 3 F fewer is metastable by about 0.7 eV.", "r²SCAN+rVV10": 6.21, "HSE06-D3(BJ)": 6.36, "rev-vdW-DF2": 5.31, "RPBE": 1.4, "ωB97M-V": 6.57}, {"member": "hfac", "note": "[Y with 3 hfac] → [vacancy] + Y(hfac)₃. By a learned potential, the surface with 3 hfac on its Y atom and 3 F fewer is metastable by about 1.6 eV.", "r²SCAN+rVV10": 6.16, "HSE06-D3(BJ)": 5.48, "rev-vdW-DF2": 4.79, "RPBE": -0.36, "ωB97M-V": 6.32}], "agreement": {"margin": 0.03, "all methods but RPBE": {"on_each_member's_sign": {"agree": 9, "disagree": 0}, "on_each_pair's_order": {"agree": 30, "disagree": 4, "too_close_to_tell": 2}}, "all methods": {"on_each_member's_sign": {"agree": 8, "disagree": 1}, "on_each_pair's_order": {"agree": 30, "disagree": 4, "too_close_to_tell": 2}}, "HSE06-D3(BJ) against r²SCAN+rVV10": {"on_each_member's_sign": {"agree": 9, "disagree": 0}, "on_each_pair's_order": {"agree": 30, "disagree": 3, "too_close_to_tell": 3}, "mean_difference": -0.0311, "mean_absolute_difference_as_percent_of_the_mean_size": 2.6, "mean_absolute_difference_in_changes_between_members_as_percent_of_their_mean_size": 26.5}, "rev-vdW-DF2 against r²SCAN+rVV10": {"on_each_member's_sign": {"agree": 9, "disagree": 0}, "on_each_pair's_order": {"agree": 35, "disagree": 0, "too_close_to_tell": 1}, "mean_difference": -0.894, "mean_absolute_difference_as_percent_of_the_mean_size": 11.9, "mean_absolute_difference_in_changes_between_members_as_percent_of_their_mean_size": 16.3}, "ωB97M-V against r²SCAN+rVV10": {"on_each_member's_sign": {"agree": 9, "disagree": 0}, "on_each_pair's_order": {"agree": 34, "disagree": 1, "too_close_to_tell": 1}, "mean_difference": 0.348, "mean_absolute_difference_as_percent_of_the_mean_size": 4.6, "mean_absolute_difference_in_changes_between_members_as_percent_of_their_mean_size": 10.5}, "RPBE against r²SCAN+rVV10": {"on_each_member's_sign": {"agree": 8, "disagree": 1}, "on_each_pair's_order": {"agree": 34, "disagree": 1, "too_close_to_tell": 1}, "mean_difference": -3.81, "mean_absolute_difference_as_percent_of_the_mean_size": 50.7, "mean_absolute_difference_in_changes_between_members_as_percent_of_their_mean_size": 116.7}}}, {"quantity": "the energy of the whole removal from this site, in eV", "methods_and_checks": ["A model of a step in thermal atomic layer etching. Materials and reagents are varied systematically, so this pair needn't be a known or workable etch. Each value is the energy of its equation's right side less the left, so a large positive one is a very unfavourable step. What isn't in square brackets is a gas. Each gas is the one written molecule, though some would condense or form dimers, as those of Al and Ga do strongly. Plane-wave PAW DFT, with no zero-point terms. Learned potentials proposed the structures, r²SCAN+rVV10 converged them, and any other method is a single point on those. RPBE has no dispersion term, so can put a state that dispersion binds, as it does a large adsorbed molecule, far too high. This sort missed our check against the temperatures at which chlorosilanes and TiCl₄ begin to etch fluoride powders, which tests only an order. Over 17 cases, the energy of an atom's whole removal from one flat face in r²SCAN+rVV10 put 28 of 38 like pairs (74%) in the measured order, where the mark was 75% and chance gives 50%. Those cases rest on seven slabs, and no other ligand or sort of surface was tested. With two or more ligands on the atom, one search alone can miss a far lower form. "], "members": [{"member": "CH₃", "note": "[surface] + 3 CH₄ → [vacancy] + Y(CH₃)₃ + 3 HF.", "r²SCAN+rVV10": 16.87, "HSE06-D3(BJ)": 16.28, "rev-vdW-DF2": 15.79, "RPBE": 13.9, "ωB97M-V": 17.04}, {"member": "Cl", "note": "[surface] + 3 HCl → [vacancy] + YCl₃ + 3 HF.", "r²SCAN+rVV10": 8.68, "HSE06-D3(BJ)": 8.25, "rev-vdW-DF2": 7.97, "RPBE": 6.11, "ωB97M-V": 8.96}, {"member": "H", "note": "[surface] + 3 H₂ → [vacancy] + YH₃ + 3 HF.", "r²SCAN+rVV10": 16.03, "HSE06-D3(BJ)": 15.27, "rev-vdW-DF2": 15.07, "RPBE": 12.95, "ωB97M-V": 15.96}, {"member": "HCOO", "note": "[surface] + 3 HCOOH → [vacancy] + Y(HCOO)₃ + 3 HF.", "r²SCAN+rVV10": 7.94, "HSE06-D3(BJ)": 7.68, "rev-vdW-DF2": 7.24, "RPBE": 5.77, "ωB97M-V": 8.16}, {"member": "I", "note": "[surface] + 3 HI → [vacancy] + YI₃ + 3 HF.", "r²SCAN+rVV10": 8.82, "HSE06-D3(BJ)": 8.28, "rev-vdW-DF2": 8.21, "RPBE": 6.32, "ωB97M-V": 9.14}, {"member": "NMe₂", "note": "[surface] + 3 HNMe₂ → [vacancy] + Y(NMe₂)₃ + 3 HF.", "r²SCAN+rVV10": 12.93, "HSE06-D3(BJ)": 12.5, "rev-vdW-DF2": 11.91, "RPBE": 10.42, "ωB97M-V": 13.27}, {"member": "OCH₃", "note": "[surface] + 3 CH₃OH → [vacancy] + Y(OCH₃)₃ + 3 HF.", "r²SCAN+rVV10": 10.34, "HSE06-D3(BJ)": 9.97, "rev-vdW-DF2": 9.36, "RPBE": 7.7, "ωB97M-V": 10.57}, {"member": "acac", "note": "[surface] + 3 Hacac → [vacancy] + Y(acac)₃ + 3 HF.", "r²SCAN+rVV10": 7.19, "HSE06-D3(BJ)": 6.86, "rev-vdW-DF2": 6.54, "RPBE": 5.21, "ωB97M-V": 7.21}, {"member": "hfac", "note": "[surface] + 3 Hhfac → [vacancy] + Y(hfac)₃ + 3 HF.", "r²SCAN+rVV10": 6.73, "HSE06-D3(BJ)": 6.44, "rev-vdW-DF2": 6.11, "RPBE": 4.82, "ωB97M-V": 6.84}], "agreement": {"margin": 0.03, "all methods but RPBE": {"on_each_member's_sign": {"agree": 9, "disagree": 0}, "on_each_pair's_order": {"agree": 35, "disagree": 0, "too_close_to_tell": 1}}, "all methods": {"on_each_member's_sign": {"agree": 9, "disagree": 0}, "on_each_pair's_order": {"agree": 35, "disagree": 0, "too_close_to_tell": 1}}, "HSE06-D3(BJ) against r²SCAN+rVV10": {"on_each_member's_sign": {"agree": 9, "disagree": 0}, "on_each_pair's_order": {"agree": 35, "disagree": 0, "too_close_to_tell": 1}, "mean_difference": -0.444, "mean_absolute_difference_as_percent_of_the_mean_size": 4.2, "mean_absolute_difference_in_changes_between_members_as_percent_of_their_mean_size": 4.3}, "rev-vdW-DF2 against r²SCAN+rVV10": {"on_each_member's_sign": {"agree": 9, "disagree": 0}, "on_each_pair's_order": {"agree": 36, "disagree": 0}, "mean_difference": -0.814, "mean_absolute_difference_as_percent_of_the_mean_size": 7.7, "mean_absolute_difference_in_changes_between_members_as_percent_of_their_mean_size": 5.1}, "ωB97M-V against r²SCAN+rVV10": {"on_each_member's_sign": {"agree": 9, "disagree": 0}, "on_each_pair's_order": {"agree": 36, "disagree": 0}, "mean_difference": 0.18, "mean_absolute_difference_as_percent_of_the_mean_size": 1.8, "mean_absolute_difference_in_changes_between_members_as_percent_of_their_mean_size": 3.7}, "RPBE against r²SCAN+rVV10": {"on_each_member's_sign": {"agree": 9, "disagree": 0}, "on_each_pair's_order": {"agree": 36, "disagree": 0}, "mean_difference": -2.48, "mean_absolute_difference_as_percent_of_the_mean_size": 23.4, "mean_absolute_difference_in_changes_between_members_as_percent_of_their_mean_size": 11.0}}}]}